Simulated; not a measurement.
{"formula": "Ti3CSb", "space_group": "Cmcm", "property": "plasma frequency and Fermi velocity", "method": {"name": "r²SCAN", "program": "The DFT code and BoltzTraP2 26.3.1", "known_error": "In our tests on 28 metals, its plasma frequencies missed the measured ones by 13% in the median and were mostly too high, most of all in the magnets Fe and FeSn, at 1.7 and 2.6 times the measured."}, "notes": ["BoltzTraP2 interpolated the bands from 238 irreducible k-points. The sums over the Fermi surface are at 300 K, without spin–orbit coupling. The plasma frequency is Drude's, unscreened. All electrons are taken to have one mean free path λ, which isn't calculated. Correlations that make electrons heavier are left out."], "structure": {"cell": {"a": 3.292, "b": 11.114, "c": 8.353}, "sites": [["Ti", "4c", 0, 0.0393, 0.25], ["Ti", "8f", 0, 0.3811, 0.0441], ["C", "4a", 0, 0, 0], ["Sb", "4c", 0, 0.746, 0.25]], "relaxed_in": "r²SCAN", "starting_structure": "a calculated one from the Alexandria database"}, "values": {"plasma_frequency_eV": 2.9, "rms_fermi_velocity_1e5_m_per_s": 2.93, "resistivity_times_mean_free_path_1e-16_ohm_m2": 18.2, "lowest_plasma_frequency_eV": 2.21, "highest_plasma_frequency_eV": 3.51, "resistivity_times_mean_free_path_along_best_axis_1e-16_ohm_m2": 12.6, "resistivity_times_mean_free_path_along_worst_axis_1e-16_ohm_m2": 30.0}, "ground_state": {"method": "r²SCAN", "program": "dft", "energy_above_hull_meV_per_atom": 0, "magnetic_order": "none"}, "notes_on_the_results": {"notes": ["The plasma frequency is 3.51 eV along a, 2.83 along c and 2.21 along b, with a root mean square of 2.90. On their own k-mesh, these sums have 0.57 states per eV and atom at the Fermi level.", "The resistivity times λ is 12.6 × 10⁻¹⁶ Ω m² along a, 19.2 along c and 30.0 along b, with a harmonic mean of 18.2."]}, "run_times": {"this_property": ["r²SCAN single point with band energies, 3 runs (10 atoms, 288 k-points): from 9 s (bands at 114 k-points) to 16 s (bands at 238 k-points) on 16 vCPUs (AMD EPYC), summing to 37 s.", "BoltzTraP2, band interpolation and Boltzmann transport, 2 runs (10 atoms, 8 bands): 4 s (114 irreducible k-points) and 4 s (238 irreducible k-points) on 4 vCPUs (AMD EPYC).", "Together these used 10 vCPU-minutes."]}}